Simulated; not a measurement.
{"formula": "C5H6O6U", "space_group": "P2_1/c", "property": "effective masses", "method": {"name": "r²SCAN+rVV10 without spin–orbit coupling or phonons, as the bare bands' conductivity masses, averaged over each edge's carriers at 300 K", "program": "The DFT code and BoltzTraP2 26.3.1"}, "notes": ["A carrier's mass is the harmonic mean over directions.", "The distance to the next band is the least at one k-point, among the states within 0.1 eV of the edge.", "A density-of-states mass gives the effective density of states at 300 K, and can lie under the conductivity mass where a band isn't parabolic.", "Values are capped at 50 mₑ. A heavier mass is only rough, and the interpolation's noise can make it far too light.", "In reality an actinide's 5f bands are much changed by spin–orbit coupling and by correlation, which are left out, so the figures for any edge that is made of them are only a rough guide.", "Coordinates of k are in the reciprocal axes of the conventional cell.", "The remaining notes are on the crystal's structure and ground state.", "Where empty 5f levels set the gap, that in r²SCAN+rVV10 can be far narrower than a hybrid functional's, and we haven't tested it against measurement.", "With spin–orbit coupling a gap in r²SCAN+rVV10 is usually too narrow, so it needn't be nearer the real one than the gap without."], "caution": "Some of these results are doubtful; see the notes after them.", "values": {"electron_mass_mₑ": "over 50", "electron_masses_by_direction_mₑ": {"along b": "over 50", "at 2° from the normal to the bc plane": "over 50", "at 2° from c": "over 50"}, "electron_mass_within_layers_mₑ": "over 50", "electron_density_of_states_mass_mₑ": 36, "effective_density_of_conduction_states_at_300_K_per_cm3": 5.5e+21, "conduction_bottom_at": "zone-boundary point k = (0.5, 0, 0)", "distance_to_the_next_conduction_band_eV": 0.0, "hole_mass_mₑ": 20, "hole_masses_by_direction_mₑ": {"along b": 9.6, "at 11° from [101]": 28, "at 33° from [10−1]": "over 50"}, "hole_mass_within_layers_mₑ": 14, "hole_density_of_states_mass_mₑ": 16, "effective_density_of_valence_states_at_300_K_per_cm3": 1.5e+21, "valence_top_at": "zone-boundary point k = (0.5, 0, 0)", "distance_to_the_next_valence_band_eV": 0.0}, "structure": {"cell": {"a": 5.912, "b": 9.172, "c": 13.87, "beta": 88.69}, "sites": [["U", "4e", 0.0822, 0.219, 0.0047], ["H", "4e", 0.1413, 0.6312, 0.7588], ["H", "4e", 0.2522, 0.1052, 0.7459], ["H", "4e", 0.2813, 0.5839, 0.2717], ["H", "4e", 0.3656, 0.0899, 0.3294], ["H", "4e", 0.3872, 0.6742, 0.6948], ["H", "4e", 0.42, 0.5869, 0.8721], ["C", "4e", 0.1834, 0.5315, 0.128], ["C", "4e", 0.2315, 0.0191, 0.1517], ["C", "4e", 0.298, 0.5832, 0.7296], ["C", "4e", 0.3128, 0.4996, 0.2175], ["C", "4e", 0.4354, 0.5162, 0.8093], ["O", "4e", 0.0671, 0.6464, 0.1225], ["O", "4e", 0.1128, 0.5293, 0.5813], ["O", "4e", 0.1678, 0.7404, 0.4241], ["O", "4e", 0.1992, 0.0591, 0.5591], ["O", "4e", 0.281, 0.1518, 0.1518], ["O", "4e", 0.3331, 0.1898, 0.9345]], "relaxed_in": "r²SCAN+rVV10", "starting_structure": "a measured one from the Crystallography Open Database"}, "ground_state": {"method": "r²SCAN+rVV10", "program": "dft", "energy_above_hull_meV_per_atom": 128, "magnetic_order": "none"}, "notes_on_the_results": {"notes": ["Electrons, whose edge lies at the zone-boundary point k = (0.5, 0, 0): 440 mₑ along b, 7300 at 2° from the normal to the bc plane and 9900 at 2° from c, with a harmonic mean of 1200. Within the layers the mass runs from 440 mₑ along b to 8800 at 17° from [101], with a harmonic mean of 840. Their density-of-states mass, with all bands and valleys, is 36.2 mₑ. Two bands meet at the edge, to within 5 meV.", "Holes, whose edge lies at the zone-boundary point k = (0.5, 0, 0): 9.59 mₑ along b, 27.8 at 11° from [101] and 77 at 33° from [10−1], with a harmonic mean of 19.6. Within the layers the mass runs from 9.59 mₑ along b to 28.1 at 17° from [101], with a harmonic mean of 14.3. Their density-of-states mass, with all bands and valleys, is 15.5 mₑ. At the edge's own wavevector, the next band lies 0.05 eV lower. Among the states within 0.1 eV of the edge, that vertical distance falls to zero.", "A check of the slopes at some points suggests that the interpolation makes the holes about 11% too heavy.", "The remaining notes are on the crystal's structure and ground state.", "Its volume ends 5% smaller than in the measured structure from which it began. The calculation leaves out thermal and zero-point expansion.", "The ground state's band edges weren't searched for again with spin–orbit coupling, so its gap with that may be too wide."], "on_the_method": {"known_error": "We have no test on bands as narrow as its electrons' and holes', whose masses depend strongly on the functional, and whose real carriers often hop as small polarons."}}, "run_times": {"this_property": ["r²SCAN+rVV10 single point with band energies, 6 runs (72 atoms, 12 k-points): from 12 s (bands at 1 k-point) to 2.2 min (bands at 320 k-points) on 16 vCPUs (AMD EPYC), summing to 5.6 min.", "BoltzTraP2, band interpolation and Boltzmann transport (72 atoms, 30 bands, 146 irreducible k-points): 7 s on 4 vCPUs (AMD EPYC).", "Together these used 91 vCPU-minutes."]}}